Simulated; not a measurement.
{"formula": "BiAsTe3", "space_group": "P2_1/m", "property": "surface energy and band edges", "of": {"face": "(1 0 -1)", "termination": "2 Te, with As at 0.45 Å beneath it as cut"}, "method": {"name": "r²SCAN+rVV10 on a slab, with HSE06 for the band edges that are marked so", "program": "dft", "known_error": "In our tests on ten faces, ionisation energies were on average 0.4 eV off in HSE06 and 0.8 in r²SCAN, and up to 1.1 and 1.7 too low (MgO), and seven faces' affinities 0.3 and 0.4 eV off on average, and up to 0.9 and 1.2; the surface energy is untested."}, "notes": ["The cut breaks 3.9 As–Te (3.11 Å) bonds per nm², for the two new faces together.", "The slab is bare and stoichiometric. A learned potential (PET-OMat) chose its cut and starting positions, from which r²SCAN+rVV10 relaxed it, with its middle held. A reconstruction may have been missed.", "The remaining notes are on the crystal's structure and ground state.", "The ground state's two gaps alone don't show whether spin–orbit coupling has inverted the bands.", "Without spin–orbit coupling, the gap in r²SCAN+rVV10 of a compound of Pb, Bi or Po can be far wider than the real one, as it is in PbTe and Bi₂Te₃.", "With spin–orbit coupling a gap in r²SCAN+rVV10 is usually too narrow, unless the bands are inverted, so it needn't be nearer the real one than the gap without."], "caution": "Some of these results are doubtful; see the notes after them.", "structure": {"cell": {"a": 7.166, "b": 4.177, "c": 11.136, "beta": 99.86}, "sites": [["Bi", "2e", 0.1469, 0.25, 0.1446], ["As", "2e", 0.2701, 0.25, 0.4955], ["Te", "2e", 0.5454, 0.25, 0.3511], ["Te", "2e", 0.7371, 0.25, 0.0292], ["Te", "2e", 0.9538, 0.25, 0.6544]], "relaxed_in": "r²SCAN+rVV10", "starting_structure": "a calculated one from the Alexandria database", "slab": {"atoms": 30, "thickness_A": 19.4, "surface_cell": {"a": 4.18, "b": 12.17, "gamma": 90.0}}}, "values": {"surface_energy_J_per_m2": 0.21, "ionisation_energy_eV": 5.14, "electron_affinity_eV": 4.48, "ionisation_energy_hse06_eV": 5.24, "electron_affinity_hse06_eV": 4.37, "gap_at_face_eV": 0.66, "tensile_surface_stress_averaged_over_directions_N_per_m": 0.1, "outer_atoms_move_out_from_slab_middle_A": {"Te": 0.03}}, "ground_state": {"method": "r²SCAN+rVV10", "program": "dft", "energy_above_hull_meV_per_atom": 56, "magnetic_order": "none"}, "notes_on_the_results": {"notes": ["The values leave out spin–orbit coupling, which takes the crystal's gap from 0.66 to 0.28 eV, and can move both band edges. If it inverts the bands, the real face may have states that cross the gap."]}, "run_times": {"this_property": ["The learned potential PET-OMat, first guess at the structure, which DFT may not use (10 atoms): 8 s on 4 vCPUs (Intel Xeon).", "The learned potential PET-OMat, screening and relaxations of candidate slabs, 3 runs (at most 128 atoms): from 64 s (1 face) to 4.9 min (14 faces) on 16 vCPUs (AMD EPYC), summing to 7.1 min.", "r²SCAN+rVV10 relaxation in a fixed cell (20 atoms, 12 k-points, cell with vacuum, 5 steps): 54 s on 4 vCPUs (Intel Xeon 6975P-C).", "r²SCAN+rVV10 relaxation in a fixed cell, 5 runs (12 k-points, cell with vacuum): from 26 s (20 atoms, 9 steps) to 2.6 min (50 atoms, 5 steps) on 16 vCPUs, summing to 5.5 min.", "r²SCAN+rVV10 single point, 9 runs: from 16 s (10 atoms, 105 k-points) to 92 s (30 atoms, 14 k-points, cell with vacuum) on 4 vCPUs (Intel Xeon), summing to 6.2 min.", "r²SCAN+rVV10 single point, 10 runs: from 16 s (30 atoms, 21 k-points, cell with vacuum) to 2.3 min (60 atoms, 35 k-points, cell with vacuum) on 16 vCPUs (Intel Xeon), summing to 9.1 min.", "r²SCAN+rVV10 single point with band energies, 3 runs (bands at 21 k-points, cell with vacuum): from 39 s (30 atoms, 21 k-points) to 2.2 min (50 atoms, 14 k-points) on 16 vCPUs (Intel Xeon), summing to 3.8 min.", "r²SCAN+rVV10 single point with band energies (10 atoms, 70 k-points, bands at 1 k-point): 13 s on 4 vCPUs (Intel Xeon).", "HSE06 single point with band energies (10 atoms, 70 k-points, bands at 9 k-points): 37 s on 32 vCPUs (AMD EPYC).", "HSE06 single point, 3 runs (cell with vacuum): from 74 s to 1.9 min (both of those: 20 atoms, 8 k-points) on 16 vCPUs (Intel Xeon), summing to 4.5 min.", "Together these used 8.8 vCPU-hours.", "These runs were for 5 cuts of its faces together."]}}